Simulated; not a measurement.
{"formula": "K3Nb3Si2O13", "space_group": "P-62c", "property": "Bader charges", "method": {"name": "r²SCAN, with Bader's analysis of the density", "program": "our DFT code", "known_error": "In our tests on over 100 crystals, our DFT code's and VASP's mean charges of an element differed by 0.01 e in the median, and by about 0.3 e at most, in perchlorates, where our DFT code's match a calculation with all the electrons."}, "notes": ["Sites are numbered by element in the order of the structure's list, and are given only where an element's atoms differ by 0.05 e or more.", "A Bader charge is not an oxidation state: in a salt it's usually smaller, and in an alloy it also counts how the atoms share the space.", "Our own script averages the atoms' charges, and gives any maximum of the density on a bond between two like atoms of a non-metal or metalloid to those atoms.", "The remaining notes are on the crystal's structure and ground state.", "A real form can lie above another if it is made at high pressure or temperature. DFT can also misrank two forms, as r²SCAN puts rutile above anatase, and hcp Co above bcc.", "The gap in r²SCAN is typically 20 to 30% too narrow, by our tests."], "values": {"mean_charges_e": {"K": 0.87, "Nb": 2.95, "Si": 3.33, "O": -1.39}, "charges_of_unlike_sites_e": {"O1": -1.71, "O2": -1.2, "O3": -1.2, "O4": -1.54}, "mean_basin_volumes_Å3": {"K": 18.2, "Nb": 8.9, "Si": 2.7, "O": 15.0}}, "structure": {"cell": {"a": 9.117, "c": 7.828}, "sites": [["K", "6h", 0.4143, 0.0284, 0.25], ["Nb", "6g", 0.7622, 0, 0], ["Si", "4f", "1/3", "2/3", 0.0427], ["O", "2c", "1/3", "2/3", 0.25], ["O", "6g", 0.1758, 0, 0], ["O", "6h", 0.0148, 0.7544, 0.25], ["O", "12i", 0.1809, 0.6937, 0.5221]], "relaxed_in": "r²SCAN", "starting_structure": "a measured one from the Crystallography Open Database"}, "ground_state": {"method": "r²SCAN", "program": "our DFT code", "energy_above_hull_meV_per_atom": 7, "magnetic_order": "none"}, "notes_on_the_results": {"notes": ["The remaining notes are on the crystal's structure and ground state.", "The crystal lies 7 meV per atom above another structure of this formula, one built by analogy with a form of K₃U₃Si₂O₁₃, in space group P31c."]}, "run_times": {"this_property": ["Our DFT code, r²SCAN single point with Bader charges (42 atoms, 80 k-points): 32 s on 16 vCPUs (AMD EPYC)."]}}